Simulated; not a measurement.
{"formula": "Y4Zn2InAl", "space_group": "R-3m", "property": "plasma frequency and Fermi velocity", "method": {"name": "r²SCAN", "program": "The DFT code and BoltzTraP2 26.3.1", "known_error": "In our tests on 28 metals, its plasma frequencies missed the measured ones by 13% in the median and were mostly too high, most of all in the magnets Fe and FeSn, at 1.7 and 2.6 times the measured."}, "notes": ["The sums over the Fermi surface are at 300 K, without spin–orbit coupling. The plasma frequency is Drude's, unscreened. All electrons are taken to have one mean free path λ, which isn't calculated. Correlations that make electrons heavier are left out."], "caution": "Some of these results are doubtful; see the notes after them.", "structure": {"cell": {"a": 5.131, "c": 25.174}, "sites": [["Y", "6c", 0, 0, 0.1275], ["Y", "6c", 0, 0, 0.3776], ["Zn", "6c", 0, 0, 0.2492], ["In", "3a", 0, 0, 0], ["Al", "3b", 0, 0, 0.5]], "relaxed_in": "r²SCAN", "starting_structure": "a calculated one from the Alexandria database"}, "values": {"plasma_frequency_eV": 2.62, "rms_fermi_velocity_1e5_m_per_s": 3.28, "resistivity_times_mean_free_path_1e-16_ohm_m2": 27.5, "lowest_plasma_frequency_eV": 2.34, "highest_plasma_frequency_eV": 2.75, "resistivity_times_mean_free_path_along_best_axis_1e-16_ohm_m2": 24.8, "resistivity_times_mean_free_path_along_worst_axis_1e-16_ohm_m2": 35.2}, "ground_state": {"method": "r²SCAN", "program": "dft", "energy_above_hull_meV_per_atom": 20, "magnetic_order": "none"}, "notes_on_the_results": {"notes": ["The plasma frequency is 2.75 eV in the ab plane and 2.34 along c, with a root mean square of 2.62. On their own k-mesh, these sums have 0.58 states per eV and atom at the Fermi level.", "The resistivity times λ is 24.8 × 10⁻¹⁶ Ω m² in the ab plane and 35.2 along c, with a harmonic mean of 27.5.", "A check of the slopes at some points suggests that the interpolation makes the plasma frequency about 4% too low."]}, "run_times": {"this_property": ["r²SCAN single point with band energies (8 atoms, 256 k-points, bands at 58 k-points): 12 s on 4 vCPUs (AMD EPYC).", "r²SCAN single point with band energies, 18 runs (8 atoms, 256 k-points): from 8 s (bands at 132 k-points) to 42 s (bands at 2,744 k-points) on 16 vCPUs (AMD EPYC), summing to 6.9 min.", "BoltzTraP2, band interpolation and Boltzmann transport, 5 runs (8 atoms, 5 bands): from 4 s (132 irreducible k-points) to 27 s (2,128 irreducible k-points) on 4 vCPUs (AMD EPYC), summing to 46 s.", "BoltzTraP2, band interpolation and Boltzmann transport, 2 runs (8 atoms, 5 bands): 2.2 min (6,228 irreducible k-points) and 12 min (13,720 irreducible k-points) on 32 vCPUs (Intel Xeon).", "Together these used 9.7 vCPU-hours."]}}